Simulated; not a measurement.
{"formula": "Sn4(C2O4)(PO4)2", "space_group": "P2_1/c", "property": "infrared spectrum", "method": {"name": "r²SCAN, from the harmonic vibrations at Γ and the Born charges", "program": "dft", "known_error": "In our tests of r²SCAN on 200 measured infrared and Raman lines of 41 crystals, half of the frequencies were within 1.6% and nine in ten within 7%, soft ones worst, but no intensity was compared with a measurement."}, "notes": ["By symmetry, the optical modes are 30Ag + 30Bg, seen in Raman spectra alone; and 29Au + 28Bu, seen in infrared spectra alone.", "Only a few kinds of bond are examined in naming a mode's motion, so it may also stretch others.", "The lines are at their harmonic, transverse frequencies. Stability away from Γ wasn't calculated. Intensities are areas, averaged over directions and for a mole of the formula as it's written. A relative one has the largest as 100, and is null where symmetry forbids the line. Brackets give the direction of the field that is absorbed. Only the main shares of the kinetic energy are given.", "The values leave out spin–orbit coupling.", "The remaining notes are on the crystal's structure and ground state.", "The gap in r²SCAN is typically 20 to 30% too narrow, by our tests."], "caution": "Some of these results are doubtful; see the notes after them.", "structure": {"cell": {"a": 4.753, "b": 5.899, "c": 22.227, "beta": 96.16}, "sites": [["Sn", "4e", 0.2309, 0.128, 0.0682], ["Sn", "4e", 0.2512, 0.6589, 0.183], ["C", "4e", 0.4382, 0.5858, 0.0213], ["P", "4e", 0.2242, 0.7322, 0.8268], ["O", "4e", 0.0904, 0.1841, 0.6627], ["O", "4e", 0.2415, 0.5928, 0.2764], ["O", "4e", 0.2663, 0.5121, 0.0558], ["O", "4e", 0.348, 0.5018, 0.8109], ["O", "4e", 0.3648, 0.6692, 0.3867], ["O", "4e", 0.4828, 0.2132, 0.982]], "relaxed_in": "r²SCAN", "starting_structure": "a calculated one from the Materials Project"}, "values": {"infrared_active_lines": 57, "strongest_line_cm-1": 1034, "its_intensity_km_per_mol": 2526, "total_intensity_km_per_mol": 17020, "highest_polar_longitudinal_frequency_cm-1": 1660, "lines": [{"frequency_cm-1": 31, "symmetry": "Bg", "relative_intensity": null, "raman_active": true, "kinetic_energy": "Sn 70%, O 21%"}, {"frequency_cm-1": 32, "symmetry": "Ag", "relative_intensity": null, "raman_active": true, "kinetic_energy": "Sn 60%, O 27%"}, {"frequency_cm-1": 33, "symmetry": "Bu (⊥ b)", "relative_intensity": 0, "raman_active": false, "kinetic_energy": "Sn 71%, O 21%"}, {"frequency_cm-1": 39, "symmetry": "Au (∥ b)", "relative_intensity": 0, "raman_active": false, "kinetic_energy": "Sn 68%, O 23%"}, {"frequency_cm-1": 44, "symmetry": "Bg", "relative_intensity": null, "raman_active": true, "kinetic_energy": "Sn 66%, O 24%"}, {"frequency_cm-1": 49, "symmetry": "Au (∥ b)", "relative_intensity": 0, "raman_active": false, "kinetic_energy": "Sn 68%, O 24%"}, {"frequency_cm-1": 51, "symmetry": "Ag", "relative_intensity": null, "raman_active": true, "kinetic_energy": "Sn 70%, O 23%"}, {"frequency_cm-1": 53, "symmetry": "Bu (⊥ b)", "relative_intensity": 6, "raman_active": false, "kinetic_energy": "Sn 66%, O 25%"}, {"frequency_cm-1": 59, "symmetry": "Bg", "relative_intensity": null, "raman_active": true, "kinetic_energy": "Sn 75%, O 18%"}, {"frequency_cm-1": 59, "symmetry": "Au (∥ b)", "relative_intensity": 0, "raman_active": false, "kinetic_energy": "Sn 59%, O 36%"}, {"frequency_cm-1": 62, "symmetry": "Ag", "relative_intensity": null, "raman_active": true, "kinetic_energy": "Sn 76%, O 23%"}, {"frequency_cm-1": 71, "symmetry": "Au (∥ b)", "relative_intensity": 0, "raman_active": false, "kinetic_energy": "Sn 52%, O 37%"}, {"frequency_cm-1": 76, "symmetry": "Ag", "relative_intensity": null, "raman_active": true, "kinetic_energy": "Sn 72%, O 23%"}, {"frequency_cm-1": 81, "symmetry": "Bu (⊥ b)", "relative_intensity": 0, "raman_active": false, "kinetic_energy": "Sn 53%, O 35%"}, {"frequency_cm-1": 83, "symmetry": "Bg", "relative_intensity": null, "raman_active": true, "kinetic_energy": "Sn 62%, O 28%"}, {"frequency_cm-1": 100, "symmetry": "Au (∥ b)", "relative_intensity": 0, "raman_active": false, "kinetic_energy": "Sn 70%, O 23%"}, {"frequency_cm-1": 101, "symmetry": "Bu (⊥ b)", "relative_intensity": 11, "raman_active": false, "kinetic_energy": "O 66%, Sn 20%"}, {"frequency_cm-1": 108, "symmetry": "Ag", "relative_intensity": null, "raman_active": true, "kinetic_energy": "Sn 71%, O 28%"}, {"frequency_cm-1": 108, "symmetry": "Au (∥ b)", "relative_intensity": 1, "raman_active": false, "kinetic_energy": "O 61%, Sn 35%"}, {"frequency_cm-1": 110, "symmetry": "Bg", "relative_intensity": null, "raman_active": true, "kinetic_energy": "Sn 56%, O 39%"}, {"frequency_cm-1": 111, "symmetry": "Bu (⊥ b)", "relative_intensity": 1, "raman_active": false, "kinetic_energy": "Sn 48%, O 40%"}, {"frequency_cm-1": 114, "symmetry": "Ag", "relative_intensity": null, "raman_active": true, "kinetic_energy": "O 59%, Sn 40%"}, {"frequency_cm-1": 123, "symmetry": "Bu (⊥ b)", "relative_intensity": 3, "raman_active": false, "kinetic_energy": "Sn 58%, O 36%"}, {"frequency_cm-1": 123, "symmetry": "Bg", "relative_intensity": null, "raman_active": true, "kinetic_energy": "O 72%, Sn 23%", "motion": "turns PO₄ groups"}, {"frequency_cm-1": 124, "symmetry": "Bg", "relative_intensity": null, "raman_active": true, "kinetic_energy": "Sn 81%, O 17%"}, {"frequency_cm-1": 129, "symmetry": "Ag", "relative_intensity": null, "raman_active": true, "kinetic_energy": "Sn 64%, O 32%"}, {"frequency_cm-1": 130, "symmetry": "Bu (⊥ b)", "relative_intensity": 1, "raman_active": false, "kinetic_energy": "O 64%, Sn 23%"}, {"frequency_cm-1": 132, "symmetry": "Ag", "relative_intensity": null, "raman_active": true, "kinetic_energy": "O 58%, Sn 33%"}, {"frequency_cm-1": 133, "symmetry": "Bg", "relative_intensity": null, "raman_active": true, "kinetic_energy": "O 53%, Sn 42%"}, {"frequency_cm-1": 136, "symmetry": "Au (∥ b)", "relative_intensity": 0, "raman_active": false, "kinetic_energy": "O 55%, Sn 33%"}, {"frequency_cm-1": 138, "symmetry": "Au (∥ b)", "relative_intensity": 9, "raman_active": false, "kinetic_energy": "O 57%, Sn 24%, C 18%", "motion": "shifts C₂O₄ groups"}, {"frequency_cm-1": 144, "symmetry": "Bg", "relative_intensity": null, "raman_active": true, "kinetic_energy": "O 75%, Sn 19%", "motion": "turns C₂O₄ groups"}, {"frequency_cm-1": 145, "symmetry": "Bu (⊥ b)", "relative_intensity": 1, "raman_active": false, "kinetic_energy": "O 72%, Sn 17%"}, {"frequency_cm-1": 146, "symmetry": "Au (∥ b)", "relative_intensity": 0, "raman_active": false, "kinetic_energy": "O 70%, Sn 16%"}, {"frequency_cm-1": 152, "symmetry": "Ag", "relative_intensity": null, "raman_active": true, "kinetic_energy": "O 74%, Sn 18%"}, {"frequency_cm-1": 177, "symmetry": "Bu (⊥ b)", "relative_intensity": 2, "raman_active": false, "kinetic_energy": "O 84%"}, {"frequency_cm-1": 185, "symmetry": "Au (∥ b)", "relative_intensity": 2, "raman_active": false, "kinetic_energy": "O 85%"}, {"frequency_cm-1": 186, "symmetry": "Bg", "relative_intensity": null, "raman_active": true, "kinetic_energy": "O 78%, Sn 17%"}, {"frequency_cm-1": 187, "symmetry": "Ag", "relative_intensity": null, "raman_active": true, "kinetic_energy": "O 75%, P 16%", "motion": "shifts PO₄ groups"}, {"frequency_cm-1": 193, "symmetry": "Bu (⊥ b)", "relative_intensity": 5, "raman_active": false, "kinetic_energy": "O 76%, Sn 15%"}, {"frequency_cm-1": 195, "symmetry": "Au (∥ b)", "relative_intensity": 3, "raman_active": false, "kinetic_energy": "O 65%, Sn 18%, P 16%", "motion": "shifts PO₄ groups"}, {"frequency_cm-1": 199, "symmetry": "Bg", "relative_intensity": null, "raman_active": true, "kinetic_energy": "O 83%", "motion": "turns C₂O₄ groups"}, {"frequency_cm-1": 203, "symmetry": "Bu (⊥ b)", "relative_intensity": 15, "raman_active": false, "kinetic_energy": "O 64%, Sn 18%", "motion": "shifts C₂O₄ groups"}, {"frequency_cm-1": 204, "symmetry": "Ag", "relative_intensity": null, "raman_active": true, "kinetic_energy": "O 77%"}, {"frequency_cm-1": 230, "symmetry": "Au (∥ b)", "relative_intensity": 6, "raman_active": false, "kinetic_energy": "O 58%, Sn 22%, C 20%", "motion": "shifts C₂O₄ groups"}, {"frequency_cm-1": 238, "symmetry": "Ag", "relative_intensity": null, "raman_active": true, "kinetic_energy": "O 79%", "motion": "stretches Sn–O"}, {"frequency_cm-1": 242, "symmetry": "Bg", "relative_intensity": null, "raman_active": true, "kinetic_energy": "O 80%", "motion": "turns C₂O₄ groups"}, {"frequency_cm-1": 244, "symmetry": "Au (∥ b)", "relative_intensity": 4, "raman_active": false, "kinetic_energy": "O 74%"}, {"frequency_cm-1": 245, "symmetry": "Bu (⊥ b)", "relative_intensity": 18, "raman_active": false, "kinetic_energy": "O 52%, Sn 34%"}, {"frequency_cm-1": 251, "symmetry": "Ag", "relative_intensity": null, "raman_active": true, "kinetic_energy": "O 85%", "motion": "stretches Sn–O"}, {"frequency_cm-1": 252, "symmetry": "Bg", "relative_intensity": null, "raman_active": true, "kinetic_energy": "O 63%, Sn 26%"}, {"frequency_cm-1": 264, "symmetry": "Bu (⊥ b)", "relative_intensity": 5, "raman_active": false, "kinetic_energy": "O 68%, Sn 18%"}, {"frequency_cm-1": 269, "symmetry": "Au (∥ b)", "relative_intensity": 0, "raman_active": false, "kinetic_energy": "O 56%, Sn 33%"}, {"frequency_cm-1": 271, "symmetry": "Ag", "relative_intensity": null, "raman_active": true, "kinetic_energy": "O 57%, Sn 33%"}, {"frequency_cm-1": 275, "symmetry": "Bg", "relative_intensity": null, "raman_active": true, "kinetic_energy": "O 71%, Sn 17%"}, {"frequency_cm-1": 309, "symmetry": "Bu (⊥ b)", "relative_intensity": 9, "raman_active": false, "kinetic_energy": "O 83%", "motion": "turns PO₄ groups"}, {"frequency_cm-1": 318, "symmetry": "Au (∥ b)", "relative_intensity": 13, "raman_active": false, "kinetic_energy": "O 79%, Sn 15%", "motion": "stretches Sn–O"}, {"frequency_cm-1": 321, "symmetry": "Ag", "relative_intensity": null, "raman_active": true, "kinetic_energy": "O 79%, Sn 15%", "motion": "stretches Sn–O"}, {"frequency_cm-1": 330, "symmetry": "Bg", "relative_intensity": null, "raman_active": true, "kinetic_energy": "O 78%"}, {"frequency_cm-1": 393, "symmetry": "Bu (⊥ b)", "relative_intensity": 8, "raman_active": false, "kinetic_energy": "O 96%", "motion": "bends PO₄ groups"}, {"frequency_cm-1": 397, "symmetry": "Au (∥ b)", "relative_intensity": 0, "raman_active": false, "kinetic_energy": "O 96%", "motion": "bends PO₄ groups"}, {"frequency_cm-1": 397, "symmetry": "Ag", "relative_intensity": null, "raman_active": true, "kinetic_energy": "O 96%", "motion": "bends PO₄ groups"}, {"frequency_cm-1": 399, "symmetry": "Bg", "relative_intensity": null, "raman_active": true, "kinetic_energy": "O 93%", "motion": "bends PO₄ groups"}, {"frequency_cm-1": 402, "symmetry": "Bu (⊥ b)", "relative_intensity": 4, "raman_active": false, "kinetic_energy": "O 95%", "motion": "bends C₂O₄ groups"}, {"frequency_cm-1": 402, "symmetry": "Au (∥ b)", "relative_intensity": 1, "raman_active": false, "kinetic_energy": "O 95%", "motion": "bends C₂O₄ groups"}, {"frequency_cm-1": 445, "symmetry": "Au (∥ b)", "relative_intensity": 3, "raman_active": false, "kinetic_energy": "O 96%", "motion": "bends PO₄ groups"}, {"frequency_cm-1": 445, "symmetry": "Ag", "relative_intensity": null, "raman_active": true, "kinetic_energy": "O 97%", "motion": "bends PO₄ groups"}, {"frequency_cm-1": 463, "symmetry": "Bu (⊥ b)", "relative_intensity": 6, "raman_active": false, "kinetic_energy": "O 66%, C 32%"}, {"frequency_cm-1": 473, "symmetry": "Bg", "relative_intensity": null, "raman_active": true, "kinetic_energy": "O 95%", "motion": "bends PO₄ groups"}, {"frequency_cm-1": 474, "symmetry": "Au (∥ b)", "relative_intensity": 0, "raman_active": false, "kinetic_energy": "C 67%, O 33%", "motion": "bends C₂O₄ groups"}, {"frequency_cm-1": 477, "symmetry": "Bu (⊥ b)", "relative_intensity": 4, "raman_active": false, "kinetic_energy": "O 61%, C 36%"}, {"frequency_cm-1": 501, "symmetry": "Bg", "relative_intensity": null, "raman_active": true, "kinetic_energy": "O 91%", "motion": "bends C₂O₄ groups"}, {"frequency_cm-1": 501, "symmetry": "Ag", "relative_intensity": null, "raman_active": true, "kinetic_energy": "O 91%", "motion": "bends C₂O₄ groups"}, {"frequency_cm-1": 526, "symmetry": "Bu (⊥ b)", "relative_intensity": 3, "raman_active": false, "kinetic_energy": "O 68%, P 31%", "motion": "bends PO₄ groups"}, {"frequency_cm-1": 527, "symmetry": "Bg", "relative_intensity": null, "raman_active": true, "kinetic_energy": "O 69%, P 31%", "motion": "bends PO₄ groups"}, {"frequency_cm-1": 529, "symmetry": "Au (∥ b)", "relative_intensity": 1, "raman_active": false, "kinetic_energy": "O 69%, P 30%", "motion": "bends PO₄ groups"}, {"frequency_cm-1": 529, "symmetry": "Ag", "relative_intensity": null, "raman_active": true, "kinetic_energy": "O 69%, P 30%", "motion": "bends PO₄ groups"}, {"frequency_cm-1": 546, "symmetry": "Bu (⊥ b)", "relative_intensity": 10, "raman_active": false, "kinetic_energy": "O 69%, P 29%", "motion": "bends PO₄ groups"}, {"frequency_cm-1": 546, "symmetry": "Bg", "relative_intensity": null, "raman_active": true, "kinetic_energy": "O 70%, P 29%", "motion": "bends PO₄ groups"}, {"frequency_cm-1": 549, "symmetry": "Au (∥ b)", "relative_intensity": 1, "raman_active": false, "kinetic_energy": "O 71%, P 27%", "motion": "bends PO₄ groups"}, {"frequency_cm-1": 550, "symmetry": "Ag", "relative_intensity": null, "raman_active": true, "kinetic_energy": "O 71%, P 27%", "motion": "bends PO₄ groups"}, {"frequency_cm-1": 604, "symmetry": "Ag", "relative_intensity": null, "raman_active": true, "kinetic_energy": "O 82%, C 16%", "motion": "bends C₂O₄ groups"}, {"frequency_cm-1": 605, "symmetry": "Bg", "relative_intensity": null, "raman_active": true, "kinetic_energy": "O 83%, C 17%", "motion": "bends C₂O₄ groups"}, {"frequency_cm-1": 614, "symmetry": "Au (∥ b)", "relative_intensity": 11, "raman_active": false, "kinetic_energy": "O 75%, P 24%", "motion": "bends PO₄ groups"}, {"frequency_cm-1": 615, "symmetry": "Ag", "relative_intensity": null, "raman_active": true, "kinetic_energy": "O 76%, P 22%", "motion": "bends PO₄ groups"}, {"frequency_cm-1": 620, "symmetry": "Bu (⊥ b)", "relative_intensity": 9, "raman_active": false, "kinetic_energy": "O 73%, P 25%", "motion": "bends PO₄ groups"}, {"frequency_cm-1": 628, "symmetry": "Bg", "relative_intensity": null, "raman_active": true, "kinetic_energy": "O 76%, P 22%", "motion": "bends PO₄ groups"}, {"frequency_cm-1": 787, "symmetry": "Bu (⊥ b)", "relative_intensity": 5, "raman_active": false, "kinetic_energy": "O 75%, C 25%", "motion": "bends C₂O₄ groups"}, {"frequency_cm-1": 789, "symmetry": "Au (∥ b)", "relative_intensity": 6, "raman_active": false, "kinetic_energy": "O 75%, C 25%", "motion": "bends C₂O₄ groups"}, {"frequency_cm-1": 849, "symmetry": "Bg", "relative_intensity": null, "raman_active": true, "kinetic_energy": "C 89%", "motion": "bends C₂O₄ groups"}, {"frequency_cm-1": 849, "symmetry": "Ag", "relative_intensity": null, "raman_active": true, "kinetic_energy": "C 89%", "motion": "bends C₂O₄ groups"}, {"frequency_cm-1": 911, "symmetry": "Ag", "relative_intensity": null, "raman_active": true, "kinetic_energy": "O 72%, C 26%", "motion": "stretches C–C"}, {"frequency_cm-1": 911, "symmetry": "Bg", "relative_intensity": null, "raman_active": true, "kinetic_energy": "O 73%, C 27%", "motion": "stretches C–C"}, {"frequency_cm-1": 923, "symmetry": "Au (∥ b)", "relative_intensity": 3, "raman_active": false, "kinetic_energy": "O 70%, P 30%", "motion": "stretches P–O antisymmetrically"}, {"frequency_cm-1": 924, "symmetry": "Ag", "relative_intensity": null, "raman_active": true, "kinetic_energy": "O 70%, P 29%", "motion": "stretches P–O antisymmetrically"}, {"frequency_cm-1": 925, "symmetry": "Bu (⊥ b)", "relative_intensity": 55, "raman_active": false, "kinetic_energy": "O 71%, P 29%", "motion": "stretches P–O"}, {"frequency_cm-1": 925, "symmetry": "Bg", "relative_intensity": null, "raman_active": true, "kinetic_energy": "O 71%, P 28%", "motion": "stretches P–O"}, {"frequency_cm-1": 985, "symmetry": "Au (∥ b)", "relative_intensity": 1, "raman_active": false, "kinetic_energy": "O 89%", "motion": "stretches P–O"}, {"frequency_cm-1": 985, "symmetry": "Ag", "relative_intensity": null, "raman_active": true, "kinetic_energy": "O 89%", "motion": "stretches P–O"}, {"frequency_cm-1": 985, "symmetry": "Bu (⊥ b)", "relative_intensity": 58, "raman_active": false, "kinetic_energy": "O 87%", "motion": "stretches P–O"}, {"frequency_cm-1": 986, "symmetry": "Bg", "relative_intensity": null, "raman_active": true, "kinetic_energy": "O 87%", "motion": "stretches P–O"}, {"frequency_cm-1": 1018, "symmetry": "Au (∥ b)", "relative_intensity": 58, "raman_active": false, "kinetic_energy": "O 58%, P 42%", "motion": "stretches P–O antisymmetrically"}, {"frequency_cm-1": 1018, "symmetry": "Ag", "relative_intensity": null, "raman_active": true, "kinetic_energy": "O 58%, P 42%", "motion": "stretches P–O antisymmetrically"}, {"frequency_cm-1": 1034, "symmetry": "Bu (⊥ b)", "relative_intensity": 100, "raman_active": false, "kinetic_energy": "O 59%, P 40%", "motion": "stretches P–O antisymmetrically"}, {"frequency_cm-1": 1058, "symmetry": "Bg", "relative_intensity": null, "raman_active": true, "kinetic_energy": "O 60%, P 40%", "motion": "stretches P–O antisymmetrically"}, {"frequency_cm-1": 1073, "symmetry": "Ag", "relative_intensity": null, "raman_active": true, "kinetic_energy": "O 59%, P 41%", "motion": "stretches P–O antisymmetrically"}, {"frequency_cm-1": 1074, "symmetry": "Au (∥ b)", "relative_intensity": 15, "raman_active": false, "kinetic_energy": "O 59%, P 41%", "motion": "stretches P–O antisymmetrically"}, {"frequency_cm-1": 1074, "symmetry": "Bu (⊥ b)", "relative_intensity": 39, "raman_active": false, "kinetic_energy": "O 59%, P 41%", "motion": "stretches P–O antisymmetrically"}, {"frequency_cm-1": 1125, "symmetry": "Bg", "relative_intensity": null, "raman_active": true, "kinetic_energy": "O 59%, P 41%", "motion": "stretches P–O antisymmetrically"}, {"frequency_cm-1": 1351, "symmetry": "Bu (⊥ b)", "relative_intensity": 8, "raman_active": false, "kinetic_energy": "O 55%, C 45%", "motion": "stretches C–O symmetrically"}, {"frequency_cm-1": 1353, "symmetry": "Au (∥ b)", "relative_intensity": 2, "raman_active": false, "kinetic_energy": "O 55%, C 45%", "motion": "stretches C–O symmetrically"}, {"frequency_cm-1": 1463, "symmetry": "Bg", "relative_intensity": null, "raman_active": true, "kinetic_energy": "C 64%, O 36%", "motion": "stretches C–O symmetrically"}, {"frequency_cm-1": 1463, "symmetry": "Ag", "relative_intensity": null, "raman_active": true, "kinetic_energy": "C 64%, O 36%", "motion": "stretches C–O symmetrically"}, {"frequency_cm-1": 1616, "symmetry": "Bu (⊥ b)", "relative_intensity": 50, "raman_active": false, "kinetic_energy": "C 70%, O 30%", "motion": "stretches C–O antisymmetrically"}, {"frequency_cm-1": 1626, "symmetry": "Au (∥ b)", "relative_intensity": 92, "raman_active": false, "kinetic_energy": "C 70%, O 30%", "motion": "stretches C–O antisymmetrically"}, {"frequency_cm-1": 1635, "symmetry": "Ag", "relative_intensity": null, "raman_active": true, "kinetic_energy": "C 76%, O 24%", "motion": "stretches C–O antisymmetrically"}, {"frequency_cm-1": 1635, "symmetry": "Bg", "relative_intensity": null, "raman_active": true, "kinetic_energy": "C 76%, O 24%", "motion": "stretches C–O antisymmetrically"}]}, "ground_state": {"method": "r²SCAN", "program": "dft", "energy_above_hull_meV_per_atom": 112, "magnetic_order": "none"}, "notes_on_the_results": {"notes": ["The second strongest line, at 1626 cm⁻¹, is 92% as strong as the strongest, so a small error could make them change places.", "The Born charges, as means over directions and each element's atoms, are 3.03 for Sn, 1.62 for C, 3.94 for P and −1.94 for O. A line's dipole needn't follow from the mean Born charges, since their principal values run from 0.47 to 3.49 for C and from −3.70 to −0.48 for O."]}, "run_times": {"this_property": ["r²SCAN DFPT Γ-point phonons, permittivity and Born charges with their ground state (40 atoms, 30 k-points, further k-points of its own for the field's response): 9 s on one H100 GPU."]}}